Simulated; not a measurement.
{"formula": "Sr6Pd5", "space_group": "Immm", "property": "Bader charges", "method": {"name": "r²SCAN, with Bader's analysis of the density", "program": "our DFT code", "known_error": "In our tests on over 100 crystals, our DFT code's and VASP's mean charges of an element differed by 0.01 e in the median, and by about 0.3 e at most, in perchlorates, where our DFT code's match a calculation with all the electrons."}, "notes": ["Sites are numbered by element in the order of the structure's list, and are given only where an element's atoms differ by 0.05 e or more.", "A Bader charge is not an oxidation state: in a salt it's usually smaller, and in an alloy it also counts how the atoms share the space.", "Our own script averages the atoms' charges, and gives any maximum of the density on a bond between two like atoms of a non-metal or metalloid to those atoms.", "Electrons between the atoms, as in an electride, count as an atom's unless the density has a maximum there."], "values": {"mean_charges_e": {"Sr": 1.27, "Pd": -1.52}, "charges_of_unlike_sites_e": {"Pd1": -1.68, "Pd2": -1.33, "Pd3": -1.63}, "mean_basin_volumes_Å3": {"Sr": 21.0, "Pd": 36.3}}, "structure": {"cell": {"a": 5.24, "b": 7.458, "c": 15.731}, "sites": [["Sr", "4g", 0, 0.2456, 0], ["Sr", "8l", 0, 0.2521, 0.3316], ["Pd", "2b", 0, 0.5, 0.5], ["Pd", "4i", 0, 0, 0.167], ["Pd", "4j", 0.5, 0, 0.3327]], "relaxed_in": "r²SCAN", "starting_structure": "a calculated one from the Alexandria database"}, "ground_state": {"method": "r²SCAN", "program": "our DFT code", "energy_above_hull_meV_per_atom": 64, "magnetic_order": "none"}, "run_times": {"this_property": ["Our DFT code, r²SCAN single point with Bader charges (11 atoms, 320 k-points): 15 s on 16 vCPUs (AMD EPYC)."]}}